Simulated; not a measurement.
{"formula": "CuSCN", "space_group": "Pbca", "property": "the gap and the moments in a hybrid functional", "method": {"name": "a hybrid functional, starting from the crystal as relaxed in r²SCAN", "program": "dft", "settings": {"hybrid": "r2SCANh"}, "run_in": "r²SCANh", "as_run": ["The DFT code calculated the crystal as relaxed in r²SCAN, with no atom moved, in r²SCANh, which has 10% exact exchange at every range, with the rest of exchange and correlation from r²SCAN."], "in_general": "Bands and any moments are made self-consistent in the hybrid from the ground state's magnetic order, with atoms held and without spin–orbit coupling. The less a crystal screens, the more exact exchange it needs. In our tests against 125 nonmagnetic solids' measured gaps, HSE06 was mostly nearer where PBE0 gave under 5 eV, which averaged 0.5 too wide. PBE0 was nearer above. Beyond 6.5 eV both fell short. The DFT code gives the levels and the moments, and our own scripts find the band edges among them."}, "notes": ["The DFT code calculated the crystal as relaxed in r²SCAN, with no atom moved, in r²SCANh, which has 10% exact exchange at every range, with the rest of exchange and correlation from r²SCAN."], "structure": {"cell": {"a": 6.581, "b": 10.969, "c": 7.146}, "sites": [["Cu", "8c", 0.1411, 0.1858, 0.1534], ["C", "8c", 0.1379, 0.5755, 0.7956], ["N", "8c", 0.1186, 0.0221, 0.2336], ["S", "8c", 0.1698, 0.7149, 0.8814]], "relaxed_in": "r²SCAN", "starting_structure": "a calculated one from the Materials Project"}, "values": {"band_gap_by_r²SCANh_in_eV": 3.37}, "notes_on_the_results": {"notes": ["Band gap (r²SCANh): 3.37 eV, indirect, from Γ to a point near k = (0, 0.5, 0.41). The least direct gap is 3.46 eV, at Γ. r²SCAN's own gap is 2.59 eV, and its least direct gap is 2.69 eV. Here k is in the reciprocal axes of the conventional cell."]}, "run_times": {"this_calculation": ["r²SCANh single point with band energies (32 atoms, 24 k-points, bands at 5 k-points): 39 s on 32 vCPUs (AMD EPYC)."]}}